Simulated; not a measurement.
{"formula": "C18H48GeSi3Sn", "space_group": "R3", "property": "effective masses", "method": {"name": "r²SCAN+rVV10 without spin–orbit coupling or phonons, as the bare bands' conductivity masses, averaged over each edge's carriers at 300 K", "program": "The DFT code and BoltzTraP2 26.3.1"}, "notes": ["A carrier's mass is the harmonic mean over directions.", "The distance to the next band is the least at one k-point, among the states within 0.1 eV of the edge.", "A density-of-states mass gives the effective density of states at 300 K, and can lie under the conductivity mass where a band isn't parabolic.", "Spin–orbit coupling on its heavy atoms can change the masses markedly.", "Coordinates of k are in the reciprocal axes of the conventional cell.", "The remaining notes are on the crystal's structure and ground state.", "In a crystal of molecules, the gap in r²SCAN+rVV10 was typically 35 to 45% narrower than by G₀W₀ in our tests."], "caution": "Some of these results are doubtful; see the notes after them.", "structure": {"cell": {"a": 14.443, "c": 10.913}, "sites": [["Sn", "3a", 0, 0, -0.0003], ["Ge", "3a", 0, 0, 0.2386], ["Si", "9b", 0.0562, 0.8822, 0.3167], ["C", "9b", 0.0228, 0.1523, 0.9297], ["C", "9b", 0.0235, 0.8596, 0.4846], ["C", "9b", 0.0549, 0.1702, 0.795], ["C", "9b", 0.0583, 0.2629, 0.296], ["C", "9b", 0.0941, 0.6793, 0.9056], ["C", "9b", 0.1758, 0.4305, 0.6181], ["H", "9b", -0.0048, 0.1062, 0.7373], ["H", "9b", -0.0105, 0.4371, 0.9948], ["H", "9b", 0.01, 0.7535, 0.1425], ["H", "9b", 0.0098, 0.6947, 0.2845], ["H", "9b", 0.0404, 0.268, 0.1997], ["H", "9b", 0.0434, 0.8683, 0.7778], ["H", "9b", 0.0532, 0.9348, 0.5343], ["H", "9b", 0.0599, 0.8164, 0.5255], ["H", "9b", 0.0616, 0.2451, 0.7622], ["H", "9b", 0.0877, 0.2145, 0.9847], ["H", "9b", 0.0994, 0.4168, 0.0146], ["H", "9b", 0.0998, 0.3636, 0.5854], ["H", "9b", 0.1439, 0.7662, 0.9101], ["H", "9b", 0.1879, 0.125, 0.4995], ["H", "9b", 0.1838, 0.4168, 0.7149], ["H", "9b", 0.1865, 0.7602, 0.5691]], "relaxed_in": "r²SCAN+rVV10", "starting_structure": "a measured one from the Crystallography Open Database"}, "values": {"electron_mass_mₑ": 0.95, "electron_masses_by_direction_mₑ": {"in the ab plane": 0.86, "along c": 1.2}, "electron_density_of_states_mass_mₑ": 0.94, "effective_density_of_conduction_states_at_300_K_per_cm3": 2.3e+19, "conduction_bottom_at": "Γ", "distance_to_the_next_conduction_band_eV": 0.49, "hole_mass_mₑ": 15, "hole_masses_by_direction_mₑ": {"in the ab plane": 16, "along c": 13}, "hole_density_of_states_mass_mₑ": 11, "effective_density_of_valence_states_at_300_K_per_cm3": 8.6e+20, "valence_top_at": "zone-boundary point k = (0.5, 0, 0.5)", "distance_to_the_next_valence_band_eV": 0.0}, "ground_state": {"method": "r²SCAN+rVV10", "program": "dft", "energy_above_hull_meV_per_atom": 72, "magnetic_order": "none"}, "notes_on_the_results": {"notes": ["HSE06 puts the valence top at zone-boundary point k = (0, 1, 0.5), so the holes' masses may differ from these."], "on_the_method": {"known_error": "We have no test on crystals of molecules or on bands as narrow as its holes', whose masses depend strongly on the functional, and whose real carriers often hop as small polarons."}}, "run_times": {"this_property": ["r²SCAN+rVV10 single point with band energies, 5 runs (71 atoms, 3×3×3 k-mesh): from 24 s (bands at 19 k-points) to 2.5 min (bands at 320 k-points) on 16 vCPUs (Intel Xeon), summing to 8.3 min.", "BoltzTraP2, band interpolation and Boltzmann transport (71 atoms, 5 bands, 218 irreducible k-points): 2 s on 4 vCPUs (AMD EPYC).", "Together these used 2.2 vCPU-hours."]}}